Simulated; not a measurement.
{"material": "amorphous SiSnO₄ on GaN", "family": "amorphous insulators on GaN and silicon carbide", "design": {"channel": "GaN", "host": "Sn", "guest": "Si", "share": 0.5, "nitrogen": 0}, "what": "one periodic stack of amorphous SiSnO₄ and GaN(0001), with two interfaces", "formula": "Ga120Sn20H18N120O89Si20", "method": "Quenched from the melt with the learned potential PET-MAD, and partly relaxed in r²SCAN with the channel's inner planes held. The barriers use this stack's line-up, HSE06 edges for the channel, and dielectric-dependent PBE0 edges for the vibrating glass. The channel is two mirrored halves, whose backs are capped with hydrogen and face each other across a gap.", "check_against_measurements": {"summary": "Barriers for holes were compared with 18 photoemission values from three groups, mostly of simple oxides on GaN. A change of insulator within one group's values was 0.63 eV off, against 1.03 eV for predicting no change, but among the metal oxides alone it was hardly better than predicting no change. Barriers for electrons failed the same check (1.6 eV off, no better than no change), and oxynitrides, the interface's own dipole and the other properties are unchecked.", "properties": {"barrier for holes": {"bar": "missed, with an error in a change of 0.63 eV, where 0.5 was allowed and predicting no change gives 1.03", "least_change_taken_as_resolved": "0.65 eV"}}, "failed": {"barrier for electrons": "an error in a change of 1.63 eV, against a bar of 0.50 and 1.60 for predicting no change"}}, "caveats": ["The hybrid's gaps of these glasses can miss those of real films by about 2 eV either way. Silica's is 9.9 eV against a measured 8.9 (Afanas'ev and Stesmans, 2000), and MgO's barriers on GaN are 2.3 eV for holes and 0.1 for electrons, against a measured 1.2 and 2.8 (Supardan and colleagues, 2019)."], "caution": "Some of these results are doubtful; see the notes after them.", "against_photoemission": "This very pair wasn't compared. In the check's SiO₂ on GaN, the barrier for holes is within 0.1 eV of the median of 2 series of measurements (whose values span 1.2 eV). This design may miss by another amount.", "quench_ps": 13.8, "barriers_ev": {"electrons": 0.502, "holes": 1.905}, "r2scan_gap_at_one_k_point_ev": 1.958, "largest_force_left_ev_angstrom": 0.066, "structure_from_learned_potential": {"lattice_angstrom": [[9.567, 5.524, 0.0], [-9.567, 5.524, 0.0], [0.0, 0.0, 47.64]], "sites_fractional": [["Ga", 0.9992, 0.4985, 0.5903], ["Ga", 0.1635, 0.8247, 0.5884], ["Ga", 0.9907, 0.993, 0.5883], ["Ga", 0.1645, 0.3263, 0.5887], ["Ga", 0.327, 0.6589, 0.5875], ["Ga", 0.3252, 0.1539, 0.5903], ["Ga", 0.4965, 0.4948, 0.5872], ["Ga", 0.6653, 0.8306, 0.5888], ["Ga", 0.4938, 0.9941, 0.5884], ["Ga", 0.6654, 0.3272, 0.5894], ["Ga", 0.8264, 0.6582, 0.5893], ["Ga", 0.8285, 0.1572, 0.5883], ["N", 0.1617, 0.6591, 0.5742], ["N", 0.3278, 0.9927, 0.5748], ["N", 0.1617, 0.1583, 0.5757], ["N", 0.3285, 0.4932, 0.5746], ["N", 0.4959, 0.8271, 0.5762], ["N", 0.4947, 0.3237, 0.577], ["N", 0.6636, 0.6631, 0.575], ["N", 0.8287, 0.9936, 0.5738], ["N", 0.6626, 0.1603, 0.5752], ["N", 0.8318, 0.4945, 0.5758], ["N", 0.9954, 0.8268, 0.5768], ["N", 0.9969, 0.3294, 0.5773], ["Ga", 0.1657, 0.6655, 0.534], ["Ga", 0.3327, 0.9994, 0.5343], ["Ga", 0.1664, 0.1655, 0.5347], ["Ga", 0.3326, 0.4991, 0.534], ["Ga", 0.4999, 0.8328, 0.5347], ["Ga", 0.4993, 0.3313, 0.535], ["Ga", 0.6668, 0.6668, 0.5344], ["Ga", 0.8328, 0.9993, 0.5338], ["Ga", 0.6662, 0.166, 0.5345], ["Ga", 0.8335, 0.4994, 0.5348], ["Ga", 0.9994, 0.8324, 0.535], ["Ga", 0.9997, 0.3334, 0.5352], ["N", 0.0, 0.5, 0.521], ["N", 0.1667, 0.8333, 0.521], ["N", 0.0, 0.0, 0.521], ["N", 0.1667, 0.3333, 0.521], ["N", 0.3333, 0.6667, 0.521], ["N", 0.3333, 0.1667, 0.521], ["N", 0.5, 0.5, 0.521], ["N", 0.6667, 0.8333, 0.521], ["N", 0.5, 0.0, 0.521], ["N", 0.6667, 0.3333, 0.521], ["N", 0.8333, 0.6667, 0.521], ["N", 0.8333, 0.1667, 0.521], ["Ga", 0.0, 0.5, 0.4799], ["Ga", 0.1667, 0.8333, 0.4799], ["Ga", 0.0, 0.0, 0.4799], ["Ga", 0.1667, 0.3333, 0.4799], ["Ga", 0.3333, 0.6667, 0.4799], ["Ga", 0.3333, 0.1667, 0.4799], ["Ga", 0.5, 0.5, 0.4799], ["Ga", 0.6667, 0.8333, 0.4799], ["Ga", 0.5, 0.0, 0.4799], ["Ga", 0.6667, 0.3333, 0.4799], ["Ga", 0.8333, 0.6667, 0.4799], ["Ga", 0.8333, 0.1667, 0.4799], ["N", 0.1667, 0.6667, 0.4665], ["N", 0.3333, 1.0, 0.4665], ["N", 0.1667, 0.1667, 0.4665], ["N", 0.3333, 0.5, 0.4665], ["N", 0.5, 0.8333, 0.4665], ["N", 0.5, 0.3333, 0.4665], ["N", 0.6667, 0.6667, 0.4665], ["N", 0.8333, 1.0, 0.4665], ["N", 0.6667, 0.1667, 0.4665], ["N", 0.8333, 0.5, 0.4665], ["N", 0.0, 0.8333, 0.4665], ["N", 1.0, 0.3333, 0.4665], ["Ga", 0.1667, 0.6667, 0.4254], ["Ga", 0.3333, 1.0, 0.4254], ["Ga", 0.1667, 0.1667, 0.4254], ["Ga", 0.3333, 0.5, 0.4254], ["Ga", 0.5, 0.8333, 0.4254], ["Ga", 0.5, 0.3333, 0.4254], ["Ga", 0.6667, 0.6667, 0.4254], ["Ga", 0.8333, 1.0, 0.4254], ["Ga", 0.6667, 0.1667, 0.4254], ["Ga", 0.8333, 0.5, 0.4254], ["Ga", 0.0, 0.8333, 0.4254], ["Ga", 1.0, 0.3333, 0.4254], ["N", 0.0, 0.5, 0.412], ["N", 0.1667, 0.8333, 0.412], ["N", 0.0, 0.0, 0.412], ["N", 0.1667, 0.3333, 0.412], ["N", 0.3333, 0.6667, 0.412], ["N", 0.3333, 0.1667, 0.412], ["N", 0.5, 0.5, 0.412], ["N", 0.6667, 0.8333, 0.412], ["N", 0.5, 0.0, 0.412], ["N", 0.6667, 0.3333, 0.412], ["N", 0.8333, 0.6667, 0.412], ["N", 0.8333, 0.1667, 0.412], ["Ga", 0.0, 0.5, 0.3709], ["Ga", 0.1667, 0.8333, 0.3709], ["Ga", 0.0, 0.0, 0.3709], ["Ga", 0.1667, 0.3333, 0.3709], ["Ga", 0.3333, 0.6667, 0.3709], ["Ga", 0.3333, 0.1667, 0.3709], ["Ga", 0.5, 0.5, 0.3709], ["Ga", 0.6667, 0.8333, 0.3709], ["Ga", 0.5, 0.0, 0.3709], ["Ga", 0.6667, 0.3333, 0.3709], ["Ga", 0.8333, 0.6667, 0.3709], ["Ga", 0.8333, 0.1667, 0.3709], ["N", 0.1667, 0.6667, 0.3574], ["N", 0.3333, 1.0, 0.3574], ["N", 0.1667, 0.1667, 0.3574], ["N", 0.3333, 0.5, 0.3574], ["N", 0.5, 0.8333, 0.3574], ["N", 0.5, 0.3333, 0.3574], ["N", 0.6667, 0.6667, 0.3574], ["N", 0.8333, 1.0, 0.3574], ["N", 0.6667, 0.1667, 0.3574], ["N", 0.8333, 0.5, 0.3574], ["N", 0.0, 0.8333, 0.3574], ["N", 1.0, 0.3333, 0.3574], ["H", 0.3333, 1.0, 0.336], ["H", 0.1667, 0.1667, 0.336], ["H", 0.3333, 0.5, 0.336], ["H", 0.5, 0.8333, 0.336], ["H", 0.6667, 0.6667, 0.336], ["H", 0.6667, 0.1667, 0.336], ["H", 0.8333, 0.5, 0.336], ["H", 0.0, 0.8333, 0.336], ["H", 1.0, 0.3333, 0.336], ["Ga", 0.998, 0.501, 0.0001], ["Ga", 0.1685, 0.8354, 0.9965], ["Ga", 0.0001, 0.0033, 0.0021], ["Ga", 0.1657, 0.3346, 0.0012], ["Ga", 0.3381, 0.6672, 0.999], ["Ga", 0.3268, 0.1652, 0.9976], ["Ga", 0.4973, 0.4952, 0.0011], ["Ga", 0.6657, 0.831, 0.0022], ["Ga", 0.5052, 0.001, 0.9973], ["Ga", 0.6641, 0.3342, 0.0008], ["Ga", 0.831, 0.6688, 0.002], ["Ga", 0.8357, 0.1719, 0.0005], ["N", 0.1689, 0.6684, 0.0112], ["N", 0.3354, 0.0007, 0.0108], ["N", 0.165, 0.1667, 0.0149], ["N", 0.332, 0.4998, 0.0142], ["N", 0.5008, 0.8349, 0.0138], ["N", 0.4938, 0.3276, 0.0133], ["N", 0.6652, 0.6646, 0.0151], ["N", 0.8313, 0.0001, 0.0138], ["N", 0.666, 0.1687, 0.0134], ["N", 0.8337, 0.503, 0.0143], ["N", 0.0016, 0.8348, 0.0127], ["N", 0.0008, 0.3387, 0.0141], ["Ga", 0.1675, 0.6674, 0.0533], ["Ga", 0.334, 0.0005, 0.0527], ["Ga", 0.1675, 0.1671, 0.0549], ["Ga", 0.3331, 0.5003, 0.0545], ["Ga", 0.4996, 0.8339, 0.0543], ["Ga", 0.4984, 0.3318, 0.0541], ["Ga", 0.6663, 0.6661, 0.0553], ["Ga", 0.8331, 0.0002, 0.0548], ["Ga", 0.6659, 0.1663, 0.0541], ["Ga", 0.8335, 0.5, 0.0548], ["Ga", 0.0013, 0.8336, 0.0541], ["Ga", 0.0003, 0.3343, 0.0547], ["N", 0.0, 0.5, 0.068], ["N", 0.1667, 0.8333, 0.068], ["N", 0.0, 0.0, 0.068], ["N", 0.1667, 0.3333, 0.068], ["N", 0.3333, 0.6667, 0.068], ["N", 0.3333, 0.1667, 0.068], ["N", 0.5, 0.5, 0.068], ["N", 0.6667, 0.8333, 0.068], ["N", 0.5, 0.0, 0.068], ["N", 0.6667, 0.3333, 0.068], ["N", 0.8333, 0.6667, 0.068], ["N", 0.8333, 0.1667, 0.068], ["Ga", 0.0, 0.5, 0.109], ["Ga", 0.1667, 0.8333, 0.109], ["Ga", 0.0, 0.0, 0.109], ["Ga", 0.1667, 0.3333, 0.109], ["Ga", 0.3333, 0.6667, 0.109], ["Ga", 0.3333, 0.1667, 0.109], ["Ga", 0.5, 0.5, 0.109], ["Ga", 0.6667, 0.8333, 0.109], ["Ga", 0.5, 0.0, 0.109], ["Ga", 0.6667, 0.3333, 0.109], ["Ga", 0.8333, 0.6667, 0.109], ["Ga", 0.8333, 0.1667, 0.109], ["N", 0.1667, 0.6667, 0.1225], ["N", 0.3333, 1.0, 0.1225], ["N", 0.1667, 0.1667, 0.1225], ["N", 0.3333, 0.5, 0.1225], ["N", 0.5, 0.8333, 0.1225], ["N", 0.5, 0.3333, 0.1225], ["N", 0.6667, 0.6667, 0.1225], ["N", 0.8333, 1.0, 0.1225], ["N", 0.6667, 0.1667, 0.1225], ["N", 0.8333, 0.5, 0.1225], ["N", 0.0, 0.8333, 0.1225], ["N", 1.0, 0.3333, 0.1225], ["Ga", 0.1667, 0.6667, 0.1635], ["Ga", 0.3333, 1.0, 0.1635], ["Ga", 0.1667, 0.1667, 0.1635], ["Ga", 0.3333, 0.5, 0.1635], ["Ga", 0.5, 0.8333, 0.1635], ["Ga", 0.5, 0.3333, 0.1635], ["Ga", 0.6667, 0.6667, 0.1635], ["Ga", 0.8333, 1.0, 0.1635], ["Ga", 0.6667, 0.1667, 0.1635], ["Ga", 0.8333, 0.5, 0.1635], ["Ga", 0.0, 0.8333, 0.1635], ["Ga", 1.0, 0.3333, 0.1635], ["N", 0.0, 0.5, 0.177], ["N", 0.1667, 0.8333, 0.177], ["N", 0.0, 0.0, 0.177], ["N", 0.1667, 0.3333, 0.177], ["N", 0.3333, 0.6667, 0.177], ["N", 0.3333, 0.1667, 0.177], ["N", 0.5, 0.5, 0.177], ["N", 0.6667, 0.8333, 0.177], ["N", 0.5, 0.0, 0.177], ["N", 0.6667, 0.3333, 0.177], ["N", 0.8333, 0.6667, 0.177], ["N", 0.8333, 0.1667, 0.177], ["Ga", 0.0, 0.5, 0.2181], ["Ga", 0.1667, 0.8333, 0.2181], ["Ga", 0.0, 0.0, 0.2181], ["Ga", 0.1667, 0.3333, 0.2181], ["Ga", 0.3333, 0.6667, 0.2181], ["Ga", 0.3333, 0.1667, 0.2181], ["Ga", 0.5, 0.5, 0.2181], ["Ga", 0.6667, 0.8333, 0.2181], ["Ga", 0.5, 0.0, 0.2181], ["Ga", 0.6667, 0.3333, 0.2181], ["Ga", 0.8333, 0.6667, 0.2181], ["Ga", 0.8333, 0.1667, 0.2181], ["N", 0.1667, 0.6667, 0.2315], ["N", 0.3333, 1.0, 0.2315], ["N", 0.1667, 0.1667, 0.2315], ["N", 0.3333, 0.5, 0.2315], ["N", 0.5, 0.8333, 0.2315], ["N", 0.5, 0.3333, 0.2315], ["N", 0.6667, 0.6667, 0.2315], ["N", 0.8333, 1.0, 0.2315], ["N", 0.6667, 0.1667, 0.2315], ["N", 0.8333, 0.5, 0.2315], ["N", 0.0, 0.8333, 0.2315], ["N", 1.0, 0.3333, 0.2315], ["H", 0.3333, 1.0, 0.2529], ["H", 0.1667, 0.1667, 0.2529], ["H", 0.3333, 0.5, 0.2529], ["H", 0.5, 0.8333, 0.2529], ["H", 0.6667, 0.6667, 0.2529], ["H", 0.6667, 0.1667, 0.2529], ["H", 0.8333, 0.5, 0.2529], ["H", 0.0, 0.8333, 0.2529], ["H", 1.0, 0.3333, 0.2529], ["O", 0.4087, 0.3297, 0.821], ["O", 0.484, 0.6191, 0.6733], ["Si", 0.1762, 0.6563, 0.6455], ["O", 0.6928, 0.8718, 0.752], ["Si", 0.6632, 0.2075, 0.8809], ["Si", 0.487, 0.7144, 0.834], ["O", 0.7849, 0.961, 0.9182], ["O", 0.5981, 0.6486, 0.73], ["O", 0.2867, 0.2866, 0.6742], ["O", 0.4957, 0.9057, 0.7156], ["Sn", 0.6528, 0.1341, 0.6505], ["Sn", 0.792, 0.735, 0.8422], ["O", 0.5142, 0.1132, 0.817], ["Si", 0.0778, 0.2478, 0.8916], ["Sn", 0.6225, 0.4677, 0.7166], ["O", 0.6402, 0.0779, 0.8604], ["Sn", 0.9128, 0.0941, 0.8322], ["O", 0.5079, 0.1894, 0.8858], ["O", 0.6282, 0.7146, 0.8227], ["Si", 0.1458, 0.173, 0.9502], ["O", 0.7839, 0.1357, 0.7264], ["O", 0.0146, 0.5333, 0.6304], ["Sn", 0.1372, 0.1278, 0.6511], ["O", 0.539, 0.3448, 0.7727], ["O", 0.1489, 0.3081, 0.9635], ["Sn", 0.7809, 0.0733, 0.7677], ["O", 0.4836, 0.8546, 0.8266], ["O", 0.4822, 0.0047, 0.6269], ["O", 0.6763, 0.3793, 0.9636], ["Si", 0.0053, 0.3818, 0.8035], ["Si", 0.8166, 0.9855, 0.6489], ["O", 0.2761, 0.9635, 0.9095], ["O", 0.3647, 0.9532, 0.8586], ["Sn", 0.0073, 0.4989, 0.919], ["O", 0.5263, 0.4833, 0.8766], ["O", 0.0029, 0.8386, 0.9164], ["O", 0.3737, 0.0645, 0.7357], ["Si", 0.8087, 0.511, 0.9507], ["O", 0.9694, 0.0921, 0.7745], ["O", 0.1405, 0.4866, 0.7848], ["O", 0.1172, 0.1728, 0.9168], ["Si", 0.1445, 0.8326, 0.9252], ["O", 0.811, 0.303, 0.6708], ["Sn", 0.6533, 0.6587, 0.6513], ["O", 0.9399, 0.9196, 0.8244], ["O", 0.6678, 0.7971, 0.9626], ["O", 0.6671, 0.5023, 0.6741], ["O", 0.2942, 0.6143, 0.7209], ["O", 0.9744, 0.6579, 0.6741], ["O", 0.7907, 0.6211, 0.6272], ["O", 0.8079, 0.6457, 0.7227], ["O", 0.5081, 0.5167, 0.9635], ["O", 0.7089, 0.0082, 0.6706], ["O", 0.6905, 0.8381, 0.6275], ["Sn", 0.4838, 0.7494, 0.7359], ["Sn", 0.9777, 0.9232, 0.7805], ["Si", 0.3493, 0.0527, 0.8816], ["O", 0.9652, 0.0043, 0.6271], ["O", 0.3511, 0.5778, 0.8214], ["O", 0.2781, 0.1597, 0.9603], ["Sn", 0.5577, 0.1028, 0.7223], ["O", 0.0019, 0.439, 0.7114], ["Si", 0.7619, 0.763, 0.7412], ["O", 0.1352, 0.9636, 0.6737], ["O", 0.1741, 0.5122, 0.6697], ["O", 0.8013, 0.1125, 0.6257], ["O", 0.286, 0.622, 0.6257], ["O", 0.1279, 0.9201, 0.7599], ["Si", 0.8351, 0.4647, 0.8396], ["O", 0.1568, 0.3424, 0.7104], ["O", 0.8315, 0.5067, 0.9173], ["Sn", 0.643, 0.2573, 0.7904], ["O", 0.8592, 0.2917, 0.7848], ["O", 0.903, 0.8937, 0.7248], ["O", 0.6924, 0.3192, 0.6277], ["O", 0.9581, 0.5087, 0.961], ["Si", 0.3088, 0.548, 0.7882], ["O", 0.5318, 0.9937, 0.9596], ["Sn", 0.8274, 0.487, 0.6543], ["O", 0.8826, 0.6262, 0.8477], ["Sn", 0.9143, 0.24, 0.697], ["O", 0.2638, 0.77, 0.6705], ["O", 0.8534, 0.1901, 0.9632], ["O", 0.1599, 0.8316, 0.9586], ["Sn", 0.3119, 0.9581, 0.6558], ["O", 0.3504, 0.4347, 0.7767], ["O", 0.7719, 0.3562, 0.866], ["Si", 0.5034, 0.999, 0.8391], ["O", 0.1867, 0.3129, 0.6272], ["O", 0.4911, 0.513, 0.6252], ["O", 0.9669, 0.1243, 0.6703], ["O", 0.3845, 0.6723, 0.9618], ["O", 0.5341, 0.6575, 0.9184], ["O", 0.0027, 0.0184, 0.9622], ["Sn", 0.3617, 0.3246, 0.86], ["O", 0.4016, 0.6961, 0.7732], ["Si", 0.2495, 0.0744, 0.7491], ["Sn", 0.9495, 0.8036, 0.6932], ["O", 0.214, 0.355, 0.8738], ["O", 0.4799, 0.6949, 0.8677], ["O", 0.7259, 0.1978, 0.9103], ["O", 0.1392, 0.6927, 0.9112], ["O", 0.0495, 0.2794, 0.8192], ["O", 0.1885, 0.1342, 0.724], ["O", 0.4196, 0.3804, 0.7212], ["O", 0.6113, 0.1012, 0.7645], ["O", 0.8275, 0.6646, 0.9611], ["Si", 0.2685, 0.2847, 0.7091], ["O", 0.9736, 0.4662, 0.8277], ["O", 0.2747, 0.1688, 0.7771], ["O", 0.0185, 0.3453, 0.9045], ["O", 0.9593, 0.123, 0.872], ["O", 0.8173, 0.8384, 0.6684], ["O", 0.2647, 0.1258, 0.8694], ["Sn", 0.8589, 0.8548, 0.9371], ["O", 0.8138, 0.7424, 0.773], ["O", 0.6585, 0.3122, 0.7209], ["O", 0.2803, 0.0996, 0.6284], ["O", 0.4909, 0.0988, 0.6775], ["O", 0.746, 0.029, 0.8099], ["O", 0.7213, 0.4205, 0.8152], ["Si", 0.1651, 0.4978, 0.7053], ["Sn", 0.7055, 0.0621, 0.9387], ["Si", 0.5642, 0.6394, 0.8864], ["O", 0.1855, 0.7987, 0.6257], ["Si", 0.5131, 0.6543, 0.9517], ["O", 0.7335, 0.7391, 0.8811], ["Sn", 0.3262, 0.4821, 0.6505], ["Si", 0.3956, 0.3235, 0.7874]]}, "structure_after_r2scan": {"lattice_angstrom": [[9.567, 5.524, 0.0], [-9.567, 5.524, 0.0], [0.0, 0.0, 47.64]], "sites_fractional": [["Ga", 0.0015, 0.5025, 0.5905], ["Ga", 0.1657, 0.8286, 0.588], ["Ga", 0.9928, 0.9967, 0.5885], ["Ga", 0.1667, 0.3301, 0.5887], ["Ga", 0.3292, 0.6629, 0.5873], ["Ga", 0.3275, 0.1578, 0.5902], ["Ga", 0.4986, 0.4986, 0.5872], ["Ga", 0.6677, 0.834, 0.5886], ["Ga", 0.496, 0.9979, 0.5885], ["Ga", 0.6675, 0.3308, 0.5897], ["Ga", 0.8284, 0.6616, 0.5893], ["Ga", 0.8307, 0.1609, 0.5881], ["N", 0.1636, 0.6624, 0.5742], ["N", 0.3301, 0.9966, 0.5748], ["N", 0.1637, 0.1618, 0.5758], ["N", 0.3306, 0.4968, 0.5746], ["N", 0.4982, 0.8309, 0.5762], ["N", 0.4968, 0.3274, 0.5771], ["N", 0.6657, 0.6661, 0.5749], ["N", 0.8311, 0.9971, 0.5737], ["N", 0.6647, 0.164, 0.5753], ["N", 0.8339, 0.4977, 0.5759], ["N", 0.9971, 0.8303, 0.5768], ["N", 0.9992, 0.3333, 0.5772], ["Ga", 0.1658, 0.6658, 0.5339], ["Ga", 0.3331, 0.9999, 0.5343], ["Ga", 0.1666, 0.166, 0.5347], ["Ga", 0.3328, 0.4995, 0.534], ["Ga", 0.5002, 0.8334, 0.5347], ["Ga", 0.4995, 0.3318, 0.5351], ["Ga", 0.6671, 0.6672, 0.5343], ["Ga", 0.8331, 0.9996, 0.5337], ["Ga", 0.6664, 0.1665, 0.5345], ["Ga", 0.8338, 0.4997, 0.5349], ["Ga", 0.9994, 0.8329, 0.535], ["Ga", 0.0001, 0.334, 0.5352], ["N", 0.0, 0.5, 0.521], ["N", 0.1667, 0.8333, 0.521], ["N", 0.0, 0.0, 0.521], ["N", 0.1667, 0.3333, 0.521], ["N", 0.3333, 0.6667, 0.521], ["N", 0.3333, 0.1667, 0.521], ["N", 0.5, 0.5, 0.521], ["N", 0.6667, 0.8333, 0.521], ["N", 0.5, 0.0, 0.521], ["N", 0.6667, 0.3333, 0.521], ["N", 0.8333, 0.6667, 0.521], ["N", 0.8333, 0.1667, 0.521], ["Ga", 0.0, 0.5, 0.4799], ["Ga", 0.1667, 0.8333, 0.4799], ["Ga", 0.0, 0.0, 0.4799], ["Ga", 0.1667, 0.3333, 0.4799], ["Ga", 0.3333, 0.6667, 0.4799], ["Ga", 0.3333, 0.1667, 0.4799], ["Ga", 0.5, 0.5, 0.4799], ["Ga", 0.6667, 0.8333, 0.4799], ["Ga", 0.5, 0.0, 0.4799], ["Ga", 0.6667, 0.3333, 0.4799], ["Ga", 0.8333, 0.6667, 0.4799], ["Ga", 0.8333, 0.1667, 0.4799], ["N", 0.1667, 0.6667, 0.4665], ["N", 0.3333, 1.0, 0.4665], ["N", 0.1667, 0.1667, 0.4665], ["N", 0.3333, 0.5, 0.4665], ["N", 0.5, 0.8333, 0.4665], ["N", 0.5, 0.3333, 0.4665], ["N", 0.6667, 0.6667, 0.4665], ["N", 0.8333, 1.0, 0.4665], ["N", 0.6667, 0.1667, 0.4665], ["N", 0.8333, 0.5, 0.4665], ["N", 0.0, 0.8333, 0.4665], ["N", 1.0, 0.3333, 0.4665], ["Ga", 0.1667, 0.6667, 0.4254], ["Ga", 0.3333, 1.0, 0.4254], ["Ga", 0.1667, 0.1667, 0.4254], ["Ga", 0.3333, 0.5, 0.4254], ["Ga", 0.5, 0.8333, 0.4254], ["Ga", 0.5, 0.3333, 0.4254], ["Ga", 0.6667, 0.6667, 0.4254], ["Ga", 0.8333, 1.0, 0.4254], ["Ga", 0.6667, 0.1667, 0.4254], ["Ga", 0.8333, 0.5, 0.4254], ["Ga", 0.0, 0.8333, 0.4254], ["Ga", 1.0, 0.3333, 0.4254], ["N", 0.0, 0.5, 0.412], ["N", 0.1667, 0.8333, 0.412], ["N", 0.0, 0.0, 0.412], ["N", 0.1667, 0.3333, 0.412], ["N", 0.3333, 0.6667, 0.412], ["N", 0.3333, 0.1667, 0.412], ["N", 0.5, 0.5, 0.412], ["N", 0.6667, 0.8333, 0.412], ["N", 0.5, 0.0, 0.412], ["N", 0.6667, 0.3333, 0.412], ["N", 0.8333, 0.6667, 0.412], ["N", 0.8333, 0.1667, 0.412], ["Ga", 0.0, 0.5, 0.3709], ["Ga", 0.1667, 0.8333, 0.3709], ["Ga", 0.0, 0.0, 0.3709], ["Ga", 0.1667, 0.3333, 0.3709], ["Ga", 0.3333, 0.6667, 0.3709], ["Ga", 0.3333, 0.1667, 0.3709], ["Ga", 0.5, 0.5, 0.3709], ["Ga", 0.6667, 0.8333, 0.3709], ["Ga", 0.5, 0.0, 0.3709], ["Ga", 0.6667, 0.3333, 0.3709], ["Ga", 0.8333, 0.6667, 0.3709], ["Ga", 0.8333, 0.1667, 0.3709], ["N", 0.1667, 0.6667, 0.3574], ["N", 0.3333, 1.0, 0.3574], ["N", 0.1667, 0.1667, 0.3574], ["N", 0.3333, 0.5, 0.3574], ["N", 0.5, 0.8333, 0.3574], ["N", 0.5, 0.3333, 0.3574], ["N", 0.6667, 0.6667, 0.3574], ["N", 0.8333, 1.0, 0.3574], ["N", 0.6667, 0.1667, 0.3574], ["N", 0.8333, 0.5, 0.3574], ["N", 0.0, 0.8333, 0.3574], ["N", 1.0, 0.3333, 0.3574], ["H", 0.3333, 1.0, 0.336], ["H", 0.1667, 0.1667, 0.336], ["H", 0.3333, 0.5, 0.336], ["H", 0.5, 0.8333, 0.336], ["H", 0.6667, 0.6667, 0.336], ["H", 0.6667, 0.1667, 0.336], ["H", 0.8333, 0.5, 0.336], ["H", 0.0, 0.8333, 0.336], ["H", 1.0, 0.3333, 0.336], ["Ga", 0.0008, 0.5032, 0.0002], ["Ga", 0.1714, 0.8382, 0.9965], ["Ga", 0.0027, 0.0057, 0.002], ["Ga", 0.168, 0.3366, 0.0014], ["Ga", 0.3412, 0.6696, 0.9989], ["Ga", 0.3293, 0.1674, 0.9976], ["Ga", 0.4996, 0.4978, 0.0011], ["Ga", 0.6683, 0.8332, 0.0022], ["Ga", 0.5083, 0.0038, 0.9971], ["Ga", 0.6667, 0.3365, 0.0007], ["Ga", 0.8332, 0.6708, 0.002], ["Ga", 0.8376, 0.1736, 0.0009], ["N", 0.1717, 0.6709, 0.0111], ["N", 0.3382, 0.0032, 0.0108], ["N", 0.1676, 0.1687, 0.0148], ["N", 0.3345, 0.5021, 0.0141], ["N", 0.5036, 0.8376, 0.0136], ["N", 0.4966, 0.33, 0.0131], ["N", 0.6676, 0.6667, 0.0151], ["N", 0.8339, 0.0019, 0.0138], ["N", 0.6683, 0.1711, 0.0134], ["N", 0.8363, 0.5052, 0.0142], ["N", 0.0042, 0.837, 0.0125], ["N", 0.0032, 0.3407, 0.0141], ["Ga", 0.1679, 0.6677, 0.0533], ["Ga", 0.3346, 0.0009, 0.0527], ["Ga", 0.1677, 0.1673, 0.0549], ["Ga", 0.3334, 0.5006, 0.0545], ["Ga", 0.5, 0.8343, 0.0543], ["Ga", 0.4987, 0.3321, 0.0541], ["Ga", 0.6665, 0.6663, 0.0553], ["Ga", 0.8333, 0.0003, 0.0548], ["Ga", 0.666, 0.1666, 0.0541], ["Ga", 0.8337, 0.5003, 0.0548], ["Ga", 0.0015, 0.8339, 0.0541], ["Ga", 0.0006, 0.3346, 0.0547], ["N", 0.0, 0.5, 0.068], ["N", 0.1667, 0.8333, 0.068], ["N", 0.0, 0.0, 0.068], ["N", 0.1667, 0.3333, 0.068], ["N", 0.3333, 0.6667, 0.068], ["N", 0.3333, 0.1667, 0.068], ["N", 0.5, 0.5, 0.068], ["N", 0.6667, 0.8333, 0.068], ["N", 0.5, 0.0, 0.068], ["N", 0.6667, 0.3333, 0.068], ["N", 0.8333, 0.6667, 0.068], ["N", 0.8333, 0.1667, 0.068], ["Ga", 0.0, 0.5, 0.109], ["Ga", 0.1667, 0.8333, 0.109], ["Ga", 0.0, 0.0, 0.109], ["Ga", 0.1667, 0.3333, 0.109], ["Ga", 0.3333, 0.6667, 0.109], ["Ga", 0.3333, 0.1667, 0.109], ["Ga", 0.5, 0.5, 0.109], ["Ga", 0.6667, 0.8333, 0.109], ["Ga", 0.5, 0.0, 0.109], ["Ga", 0.6667, 0.3333, 0.109], ["Ga", 0.8333, 0.6667, 0.109], ["Ga", 0.8333, 0.1667, 0.109], ["N", 0.1667, 0.6667, 0.1225], ["N", 0.3333, 1.0, 0.1225], ["N", 0.1667, 0.1667, 0.1225], ["N", 0.3333, 0.5, 0.1225], ["N", 0.5, 0.8333, 0.1225], ["N", 0.5, 0.3333, 0.1225], ["N", 0.6667, 0.6667, 0.1225], ["N", 0.8333, 1.0, 0.1225], ["N", 0.6667, 0.1667, 0.1225], ["N", 0.8333, 0.5, 0.1225], ["N", 0.0, 0.8333, 0.1225], ["N", 1.0, 0.3333, 0.1225], ["Ga", 0.1667, 0.6667, 0.1635], ["Ga", 0.3333, 1.0, 0.1635], ["Ga", 0.1667, 0.1667, 0.1635], ["Ga", 0.3333, 0.5, 0.1635], ["Ga", 0.5, 0.8333, 0.1635], ["Ga", 0.5, 0.3333, 0.1635], ["Ga", 0.6667, 0.6667, 0.1635], ["Ga", 0.8333, 1.0, 0.1635], ["Ga", 0.6667, 0.1667, 0.1635], ["Ga", 0.8333, 0.5, 0.1635], ["Ga", 0.0, 0.8333, 0.1635], ["Ga", 1.0, 0.3333, 0.1635], ["N", 0.0, 0.5, 0.177], ["N", 0.1667, 0.8333, 0.177], ["N", 0.0, 0.0, 0.177], ["N", 0.1667, 0.3333, 0.177], ["N", 0.3333, 0.6667, 0.177], ["N", 0.3333, 0.1667, 0.177], ["N", 0.5, 0.5, 0.177], ["N", 0.6667, 0.8333, 0.177], ["N", 0.5, 0.0, 0.177], ["N", 0.6667, 0.3333, 0.177], ["N", 0.8333, 0.6667, 0.177], ["N", 0.8333, 0.1667, 0.177], ["Ga", 0.0, 0.5, 0.2181], ["Ga", 0.1667, 0.8333, 0.2181], ["Ga", 0.0, 0.0, 0.2181], ["Ga", 0.1667, 0.3333, 0.2181], ["Ga", 0.3333, 0.6667, 0.2181], ["Ga", 0.3333, 0.1667, 0.2181], ["Ga", 0.5, 0.5, 0.2181], ["Ga", 0.6667, 0.8333, 0.2181], ["Ga", 0.5, 0.0, 0.2181], ["Ga", 0.6667, 0.3333, 0.2181], ["Ga", 0.8333, 0.6667, 0.2181], ["Ga", 0.8333, 0.1667, 0.2181], ["N", 0.1667, 0.6667, 0.2315], ["N", 0.3333, 1.0, 0.2315], ["N", 0.1667, 0.1667, 0.2315], ["N", 0.3333, 0.5, 0.2315], ["N", 0.5, 0.8333, 0.2315], ["N", 0.5, 0.3333, 0.2315], ["N", 0.6667, 0.6667, 0.2315], ["N", 0.8333, 1.0, 0.2315], ["N", 0.6667, 0.1667, 0.2315], ["N", 0.8333, 0.5, 0.2315], ["N", 0.0, 0.8333, 0.2315], ["N", 1.0, 0.3333, 0.2315], ["H", 0.3333, 1.0, 0.2529], ["H", 0.1667, 0.1667, 0.2529], ["H", 0.3333, 0.5, 0.2529], ["H", 0.5, 0.8333, 0.2529], ["H", 0.6667, 0.6667, 0.2529], ["H", 0.6667, 0.1667, 0.2529], ["H", 0.8333, 0.5, 0.2529], ["H", 0.0, 0.8333, 0.2529], ["H", 1.0, 0.3333, 0.2529], ["O", 0.4204, 0.3516, 0.8197], ["O", 0.4892, 0.628, 0.6734], ["Si", 0.1814, 0.6667, 0.6452], ["O", 0.7012, 0.8903, 0.7514], ["Si", 0.6826, 0.2283, 0.8809], ["Si", 0.4956, 0.7311, 0.8342], ["O", 0.7874, 0.9662, 0.9181], ["O", 0.6065, 0.6663, 0.7301], ["O", 0.2932, 0.2995, 0.674], ["O", 0.4999, 0.9216, 0.7155], ["Sn", 0.6586, 0.1426, 0.6504], ["Sn", 0.8015, 0.7532, 0.8419], ["O", 0.5246, 0.1316, 0.8164], ["Si", 0.0872, 0.2624, 0.892], ["Sn", 0.6294, 0.4834, 0.7173], ["O", 0.6629, 0.1046, 0.8586], ["Sn", 0.9095, 0.1137, 0.8336], ["O", 0.5267, 0.2055, 0.8869], ["O", 0.6342, 0.7266, 0.823], ["Si", 0.1504, 0.1788, 0.95], ["O", 0.7907, 0.1535, 0.7253], ["O", 0.0193, 0.5432, 0.6305], ["Sn", 0.1423, 0.1387, 0.6511], ["O", 0.5569, 0.3728, 0.7719], ["O", 0.1542, 0.3133, 0.9637], ["Sn", 0.789, 0.0931, 0.7664], ["O", 0.5001, 0.8749, 0.8271], ["O", 0.4867, 0.014, 0.6269], ["O", 0.6835, 0.3811, 0.9634], ["Si", 0.0133, 0.4001, 0.8027], ["Si", 0.821, 0.9934, 0.6486], ["O", 0.2857, 0.9809, 0.9094], ["O", 0.3866, 0.9736, 0.8595], ["Sn", 0.0169, 0.5159, 0.9185], ["O", 0.5352, 0.4976, 0.8754], ["O", 0.0106, 0.8494, 0.9166], ["O", 0.3806, 0.0807, 0.7363], ["Si", 0.8137, 0.5157, 0.9507], ["O", 0.9785, 0.1153, 0.7718], ["O", 0.1501, 0.5017, 0.7842], ["O", 0.1244, 0.182, 0.9165], ["Si", 0.1551, 0.848, 0.9251], ["O", 0.8191, 0.3135, 0.6705], ["Sn", 0.6583, 0.6678, 0.6511], ["O", 0.9447, 0.942, 0.8247], ["O", 0.673, 0.8005, 0.9627], ["O", 0.6742, 0.5155, 0.6747], ["O", 0.3034, 0.628, 0.7208], ["O", 0.9776, 0.6677, 0.6742], ["O", 0.7941, 0.6276, 0.6272], ["O", 0.8149, 0.6592, 0.7238], ["O", 0.5117, 0.5205, 0.9634], ["O", 0.7115, 0.0139, 0.67], ["O", 0.6962, 0.8449, 0.6271], ["Sn", 0.4927, 0.7673, 0.7356], ["Sn", 0.9837, 0.9476, 0.7807], ["Si", 0.3667, 0.0719, 0.882], ["O", 0.9703, 0.0141, 0.6272], ["O", 0.3579, 0.5987, 0.8211], ["O", 0.2815, 0.1639, 0.9603], ["Sn", 0.5626, 0.1189, 0.7218], ["O", 0.0103, 0.4544, 0.7114], ["Si", 0.7707, 0.7804, 0.7412], ["O", 0.1414, 0.9748, 0.6736], ["O", 0.181, 0.5247, 0.6696], ["O", 0.8052, 0.1194, 0.6255], ["O", 0.2919, 0.6322, 0.6257], ["O", 0.1379, 0.9448, 0.7621], ["Si", 0.8468, 0.4839, 0.8395], ["O", 0.1635, 0.3562, 0.7102], ["O", 0.8378, 0.516, 0.9172], ["Sn", 0.6535, 0.2774, 0.7899], ["O", 0.8667, 0.3122, 0.7841], ["O", 0.9107, 0.9083, 0.7242], ["O", 0.6954, 0.3268, 0.628], ["O", 0.9646, 0.5159, 0.9607], ["Si", 0.3193, 0.5718, 0.7877], ["O", 0.5389, 0.0024, 0.9592], ["Sn", 0.8313, 0.4964, 0.6543], ["O", 0.8929, 0.6455, 0.8471], ["Sn", 0.9258, 0.2563, 0.6966], ["O", 0.2673, 0.7805, 0.6703], ["O", 0.8582, 0.1928, 0.9636], ["O", 0.17, 0.8432, 0.9584], ["Sn", 0.3175, 0.9688, 0.6554], ["O", 0.3702, 0.4661, 0.776], ["O", 0.7936, 0.3791, 0.8667], ["Si", 0.52, 0.0205, 0.8386], ["O", 0.1912, 0.3223, 0.6273], ["O", 0.4957, 0.5231, 0.6252], ["O", 0.972, 0.1352, 0.6703], ["O", 0.39, 0.677, 0.9617], ["O", 0.5408, 0.6625, 0.9182], ["O", 0.0067, 0.0238, 0.962], ["Sn", 0.3706, 0.3414, 0.8584], ["O", 0.4081, 0.7212, 0.7729], ["Si", 0.2575, 0.0944, 0.7492], ["Sn", 0.9555, 0.8151, 0.6931], ["O", 0.2214, 0.3659, 0.8732], ["O", 0.4878, 0.7101, 0.868], ["O", 0.7455, 0.2117, 0.9097], ["O", 0.1508, 0.7086, 0.9108], ["O", 0.0505, 0.2942, 0.8193], ["O", 0.1952, 0.148, 0.7233], ["O", 0.4258, 0.3954, 0.7213], ["O", 0.619, 0.1202, 0.764], ["O", 0.831, 0.6682, 0.9611], ["Si", 0.2757, 0.2992, 0.7087], ["O", 0.9844, 0.4885, 0.8264], ["O", 0.2895, 0.1992, 0.7756], ["O", 0.0393, 0.3654, 0.9064], ["O", 0.9623, 0.1411, 0.8728], ["O", 0.8224, 0.8478, 0.6683], ["O", 0.2848, 0.1452, 0.8685], ["Sn", 0.8631, 0.8612, 0.9369], ["O", 0.8229, 0.7649, 0.7732], ["O", 0.6647, 0.327, 0.7199], ["O", 0.2858, 0.1101, 0.6287], ["O", 0.4966, 0.1103, 0.6772], ["O", 0.7538, 0.0472, 0.8084], ["O", 0.7251, 0.4321, 0.8167], ["Si", 0.1732, 0.513, 0.7051], ["Sn", 0.7124, 0.0715, 0.9383], ["Si", 0.5726, 0.6524, 0.8859], ["O", 0.1907, 0.8079, 0.6255], ["Si", 0.5185, 0.6588, 0.9515], ["O", 0.7421, 0.7531, 0.881], ["Sn", 0.3318, 0.4926, 0.6503], ["Si", 0.4116, 0.3517, 0.786]]}, "definitions": "The barrier for holes is the channel's valence edge less the insulator's, and that for electrons is the insulator's conduction edge less the channel's. By our own rule, the glass's valence edge passes over one filled level for every 20 anions, which in oxides usually puts it 0.2 to 0.7 eV under the highest, and with nitrogen can put it further. Its conduction edge passes over up to as many empty levels that are spread over fewer than ten atoms.", "notes_on_the_results": {"known_limit": "Against 12 measured cases on GaN and SiC, ten of this method's conduction edges were within about 0.8 eV, as often high as low. MgO's was about 3 eV too low, and that of an oxide of Al and Ti 1.5 eV too high. So a change in the barrier for electrons between insulators was no better than predicting none. "}, "run_times": ["r²SCAN and HSE06 on the channel's crystal (4 atoms): 11 s on 16 vCPUs (Intel Xeon).", "melt, quench and vibrations of the glass with PET-MAD, 6 runs (114 atoms): 2,376 to 2,597 s each on 4 vCPUs (AMD EPYC).", "r²SCAN relaxation of the glass in the DFT code, 6 runs (114 atoms): 171 to 1,532 s each on 16 vCPUs (AMD EPYC, Intel Xeon).", "levels of the glass in the DFT code, once with HSE06 and twice with dielectric-dependent PBE0, 6 runs (114 atoms): 334 to 746 s each on 16 vCPUs (AMD EPYC, Intel Xeon).", "melt and quench of the insulator on the channel with PET-MAD, 10 runs (297 atoms): 1,121 to 2,163 s each on 16 vCPUs (AMD EPYC, Intel Xeon).", "r²SCAN relaxation of the stack in the DFT code, 10 runs (387 atoms): 401 to 1,126 s each on 16 vCPUs (AMD EPYC, Intel Xeon)."]}